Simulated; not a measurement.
{"formula": "C10H10CaO8S2", "space_group": "P-1", "property": "Bader charges", "method": {"name": "r²SCAN+rVV10, with Bader's analysis of the density", "program": "our DFT code", "known_error": "In our tests on over 100 crystals, our DFT code's and VASP's mean charges of an element differed by 0.01 e in the median, and by about 0.3 e at most, in perchlorates, where our DFT code's match a calculation with all the electrons."}, "notes": ["Sites are numbered by element in the order of the structure's list, and are given only where an element's atoms differ by 0.05 e or more.", "A Bader charge is not an oxidation state: in a salt it's usually smaller, and in an alloy it also counts how the atoms share the space.", "Our own script averages the atoms' charges, and gives any maximum of the density on a bond between two like atoms of a non-metal or metalloid to those atoms.", "The remaining notes are on the crystal's structure and ground state.", "The gap in r²SCAN+rVV10 is typically 20 to 30% too narrow, by our tests."], "values": {"mean_charges_e": {"Ca": 1.69, "H": 0.31, "C": -0.05, "O": -1.39, "S": 3.39}, "charges_of_unlike_sites_e": {"H1": 0.63, "H2": 0.11, "H3": 0.63, "H4": 0.09, "H5": 0.07, "H6": 0.64, "H7": 0.1, "H8": 0.07, "H9": 0.09, "H10": 0.64, "C1": -0.2, "C2": 0.01, "C3": 0.0, "C4": -0.03, "C5": -0.02, "C6": 0.0, "C7": -0.01, "C8": -0.2, "C9": -0.02, "C10": 0.0, "O1": -1.43, "O2": -1.28, "O3": -1.43, "O4": -1.41, "O5": -1.4, "O6": -1.44, "O7": -1.29, "O8": -1.43}, "mean_basin_volumes_Å3": {"Ca": 11.9, "H": 4.4, "C": 11.3, "O": 18.1, "S": 5.2}}, "structure": {"cell": {"a": 7.77, "b": 8.064, "c": 11.219, "alpha": 73.62, "beta": 82.95, "gamma": 84.25}, "sites": [["Ca", "2i", 0.2263, 0.2418, 0.0031], ["H", "2i", 0.0414, 0.9104, 0.1283], ["H", "2i", 0.0499, 0.7803, 0.6905], ["H", "2i", 0.067, 0.9234, 0.8541], ["H", "2i", 0.1438, 0.7676, 0.3099], ["H", "2i", 0.155, 0.9166, 0.4694], ["H", "2i", 0.3379, 0.5974, 0.8707], ["H", "2i", 0.3624, 0.2944, 0.6878], ["H", "2i", 0.3785, 0.4518, 0.4621], ["H", "2i", 0.4629, 0.2984, 0.3042], ["H", "2i", 0.503, 0.4687, 0.8674], ["C", "2i", 0.0204, 0.4476, 0.3467], ["C", "2i", 0.0297, 0.5405, 0.4363], ["C", "2i", 0.0442, 0.7134, 0.6201], ["C", "2i", 0.0959, 0.7063, 0.4052], ["C", "2i", 0.1031, 0.7901, 0.4949], ["C", "2i", 0.4023, 0.225, 0.618], ["C", "2i", 0.412, 0.3136, 0.4904], ["C", "2i", 0.442, 0.0492, 0.654], ["C", "2i", 0.4608, 0.227, 0.4014], ["C", "2i", 0.4953, 0.9535, 0.5649], ["O", "2i", 0.0161, 0.3055, 0.8585], ["O", "2i", 0.0516, 0.03, 0.1279], ["O", "2i", 0.0736, 0.4058, 0.1246], ["O", "2i", 0.2762, 0.5758, 0.1843], ["O", "2i", 0.2738, 0.8241, 0.8308], ["O", "2i", 0.3654, 0.0743, 0.8802], ["O", "2i", 0.377, 0.475, 0.8858], ["O", "2i", 0.4227, 0.1568, 0.1507], ["S", "2i", 0.0971, 0.536, 0.188], ["S", "2i", 0.4135, 0.9407, 0.8154]], "relaxed_in": "r²SCAN+rVV10", "starting_structure": "a measured one from the Crystallography Open Database"}, "ground_state": {"method": "r²SCAN+rVV10", "program": "our DFT code", "energy_above_hull_meV_per_atom": 166, "magnetic_order": "none"}, "notes_on_the_results": {"notes": ["The basins leave out 3% of the cell, where the density is under 0.001 electrons per bohr³."]}, "run_times": {"this_property": ["Our DFT code, r²SCAN+rVV10 single point with Bader charges (62 atoms, 72 k-points): 48 s on 16 vCPUs (AMD EPYC)."]}}